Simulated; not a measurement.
{"material": "amorphous In₄₇Ga₃₇Zn₁₆ oxide", "family": "amorphous oxide semiconductors", "design": {"base": "In", "second": "Zn", "second_percent": 16, "third": "Ga", "third_percent": 37, "fourth": null, "fourth_percent": 0}, "nominal_atomic_percent": {"Ga": 15.29, "In": 19.42, "O": 58.68, "Zn": 6.61}, "method": "One cell of this glass, which learned potentials quenched from the melt and DFT then relaxed. One cell's values scatter about the glass's. Springs kept the hot anions from pairing. So fast a quench leaves more disorder than a real glass has, and the composition may really crystallise or unmix. VASP then calculated the cells in r²SCAN+rVV10 at one k-point, without spin. A cell counts as relaxed if no force is over 0.15 eV/Å. A learned potential proposes how the ions follow a strain or a field, and directions in which it slides are pinned. That can leave one cell's modulus a fifth too high. The moduli are Voigt's averages, an upper bound. Neighbours are counted within 1.32 times the cation's usual distance to its three nearest anions, and their means are over the cations. The mean bond length averages each kind of bond's median. The formation energy is from the elements' crystals and molecules, whose runs had their own cutoff and k-meshes, with no correction. The electrons' responses are plain r²SCAN's. ε∞ is from our DFT code, by perturbation theory on a 3×3×3 mesh, with the cells as VASP had relaxed them. The ions' part of κ is VASP's, with Born charges from a finite field at one k-point. The spectrum is VASP's, of independent electrons on a 3×3×3 mesh, with the empty bands raised by HSE06's shift. Tauc's line is fitted where α is 30,000 to 200,000 per cm, and no gap is given where it ends well below the cells' lowest transitions. The index is at 633 nm, from our DFT code's ε∞, with that spectrum's dispersion.", "check_against_measurements": {"summary": "Against measurements on dense films and bulk glasses of oxides and oxynitrides, this method's mean error, and its root-mean-square error in a change, were: density 1% low and 5% (45 cases); Young's modulus 18% low and 21% (29 cases); index 1% high and 3% (34 cases); dielectric constant κ 3% low and 37% (76 cases); Tauc gap 13% low and 23% (31 cases, and 1 with no value). Over amorphous materials of all sorts, they were 1% high and 2% for 50 bond lengths, and 1% high and 13% for 53 coordination numbers. No formation energy or thermal conductivity was compared. Those cases had ε∞ from VASP's finite field at one k-point, so the index and κ with our DFT code's ε∞ haven't been compared with measurements.", "properties": {"density": {"bar": "met", "least_change_taken_as_resolved": "12%"}, "Young's modulus": {"bar": "missed, with an error in a change of 21% (23% among films), against a bar of 11% and 64% for predicting no change", "least_change_taken_as_resolved": "26%"}, "refractive index": {"bar": "missed, with an error in a change of 4.1% among films, against a bar of 3.5% and 19% for predicting no change", "least_change_taken_as_resolved": "7%"}, "dielectric constant κ": {"bar": "missed, with an error in a change of 37% (45% among films), against a bar of 15% and 90% for predicting no change", "least_change_taken_as_resolved": "57%"}, "mean bond length": {"bar": "missed, with an error in a change of 2.7% among films, against a bar of 2% and 22% for predicting no change", "least_change_taken_as_resolved": "4%"}, "mean coordination number": {"bar": "missed, with an error in a change of 13% (15% among films), against a bar of 10% and 69% for predicting no change", "least_change_taken_as_resolved": "17%"}}}, "atoms_in_the_cell": {"Ga": 15, "In": 19, "O": 57, "Zn": 6}, "density_g_per_cm3": 6.113, "youngs_modulus_gpa": 95.162, "mean_coordination": 5.05, "mean_bond_length_angstrom": 2.044, "formation_energy_ev_per_atom": -1.841, "static_dielectric_constant": 14.665, "refractive_index": 2.079, "bulk_modulus_gpa": 96.088, "shear_modulus_gpa": 35.643, "electronic_dielectric_constant": 4.114, "hse06_gap_between_levels_at_gamma_ev": 2.574, "failures": [], "structure_from_the_learned_potential": {"cubic_cell_side_angstrom": 10.771, "positions_angstrom": {"Ga": [[10.686, 6.55, 1.388], [5.774, 7.017, 9.835], [7.45, 8.183, 4.216], [5.807, 2.752, 6.989], [0.479, 2.82, 2.745], [9.206, 3.864, 0.539], [3.902, 4.847, 7.472], [9.278, 5.828, 5.573], [7.542, 9.61, 8.961], [3.473, 2.674, 2.044], [1.016, 0.556, 4.672], [2.789, 10.475, 7.492], [7.31, 1.216, 0.402], [8.433, 1.292, 7.211], [9.521, 3.021, 5.144]], "In": [[7.282, 3.45, 3.113], [10.459, 9.418, 7.24], [8.77, 0.472, 3.691], [1.386, 4.303, 10.15], [1.96, 10.494, 1.772], [3.998, 4.836, 4.515], [10.742, 8.529, 4.054], [3.092, 8.241, 4.953], [4.919, 7.81, 2.243], [1.264, 8.536, 10.077], [6.465, 6.23, 6.824], [5.799, 9.983, 6.127], [9.298, 6.764, 9.195], [1.241, 3.068, 6.883], [3.764, 2.162, 9.788], [5.485, 0.1, 3.017], [1.39, 6.403, 6.937], [10.657, 1.276, 9.913], [4.642, 10.121, 10.431]], "O": [[7.392, 2.714, 7.868], [9.838, 4.699, 9.677], [0.539, 2.508, 4.824], [9.92, 2.907, 7.037], [3.372, 6.265, 6.125], [0.163, 5.16, 5.852], [2.131, 4.839, 8.19], [5.607, 1.308, 10.619], [1.082, 8.189, 5.892], [7.519, 6.618, 10.263], [8.269, 1.64, 5.365], [2.105, 0.907, 6.206], [10.126, 7.837, 0.206], [3.583, 6.581, 3.391], [5.145, 6.051, 8.392], [0.677, 0.977, 2.849], [2.905, 9.02, 0.503], [8.441, 5.774, 7.307], [0.748, 6.979, 2.931], [3.606, 3.771, 0.421], [0.251, 3.144, 0.855], [7.206, 4.168, 1.133], [5.337, 1.348, 5.902], [5.541, 4.491, 6.08], [3.012, 1.254, 0.848], [3.863, 0.351, 8.79], [6.846, 7.123, 2.854], [5.098, 3.862, 2.939], [9.058, 7.499, 4.878], [9.287, 9.442, 2.772], [4.947, 6.494, 0.613], [0.472, 7.295, 8.559], [1.493, 6.036, 0.495], [1.468, 2.422, 9.068], [3.069, 3.564, 5.918], [4.617, 9.137, 3.886], [0.357, 10.371, 0.291], [8.787, 8.519, 8.168], [7.131, 1.335, 2.351], [9.724, 0.443, 8.217], [10.272, 10.372, 5.278], [4.544, 3.269, 8.236], [3.837, 1.358, 3.359], [7.138, 10.693, 7.537], [8.31, 4.452, 4.768], [9.387, 5.342, 1.693], [5.86, 8.78, 9.273], [1.818, 9.687, 3.778], [1.363, 9.842, 8.412], [9.343, 2.651, 3.123], [3.874, 9.336, 6.579], [5.587, 9.596, 1.394], [2.16, 3.805, 2.858], [8.784, 2.184, 10.607], [7.071, 10.034, 4.324], [8.005, 10.334, 10.597], [6.387, 7.909, 5.748]], "Zn": [[8.794, 3.989, 8.183], [9.396, 9.542, 0.881], [2.232, 5.745, 2.293], [3.615, 1.818, 5.218], [5.281, 4.605, 0.962], [7.643, 6.21, 1.384]]}}, "structure_relaxed_by_dft": {"cubic_cell_side_angstrom": 10.717, "positions_angstrom": {"Ga": [[10.611, 6.54, 1.396], [5.711, 6.971, 9.723], [7.407, 8.189, 4.141], [5.798, 2.71, 6.923], [0.522, 2.842, 2.793], [9.208, 3.842, 0.609], [3.847, 4.781, 7.378], [9.16, 5.846, 5.532], [7.506, 9.581, 8.908], [3.49, 2.683, 2.03], [1.006, 0.548, 4.666], [2.791, 10.356, 7.501], [7.298, 1.255, 0.422], [8.433, 1.306, 7.163], [9.504, 3.115, 5.136]], "In": [[7.228, 3.457, 3.119], [10.433, 9.334, 7.22], [8.75, 0.511, 3.685], [1.392, 4.296, 10.102], [1.987, 10.447, 1.802], [3.875, 4.751, 4.43], [10.686, 8.509, 4.032], [3.083, 8.156, 4.914], [4.865, 7.817, 2.176], [1.296, 8.391, 10.083], [6.409, 6.139, 6.716], [5.776, 9.896, 6.12], [9.237, 6.724, 9.138], [1.255, 2.927, 6.922], [3.744, 2.161, 9.73], [5.465, 0.14, 3.057], [1.311, 6.296, 6.846], [10.639, 1.181, 9.874], [4.648, 10.104, 10.412]], "O": [[7.357, 2.699, 7.861], [9.814, 4.685, 9.676], [0.565, 2.482, 4.83], [9.883, 2.904, 7.041], [3.289, 6.19, 6.033], [0.085, 5.099, 5.683], [2.071, 4.767, 8.122], [5.59, 1.37, 10.591], [1.06, 8.126, 5.87], [7.446, 6.534, 10.166], [8.249, 1.701, 5.33], [2.079, 0.862, 6.239], [10.024, 7.794, 0.188], [3.598, 6.547, 3.343], [5.061, 6.027, 8.277], [0.635, 0.975, 2.829], [2.954, 8.947, 0.556], [8.381, 5.737, 7.288], [0.797, 7.008, 2.888], [3.54, 3.797, 0.385], [0.328, 3.235, 0.927], [7.184, 4.117, 1.113], [5.328, 1.305, 5.822], [5.477, 4.417, 5.978], [3.02, 1.247, 0.839], [3.901, 0.346, 8.736], [6.782, 7.104, 2.803], [5.045, 3.794, 2.868], [9.003, 7.514, 4.849], [9.19, 9.389, 2.778], [4.885, 6.463, 0.571], [0.472, 7.217, 8.498], [1.482, 6.106, 0.427], [1.482, 2.36, 9.067], [3.019, 3.502, 5.898], [4.584, 9.104, 3.855], [0.392, 10.257, 0.339], [8.737, 8.472, 8.116], [7.123, 1.362, 2.37], [9.717, 0.421, 8.16], [10.198, 10.326, 5.267], [4.529, 3.232, 8.175], [3.75, 1.324, 3.348], [7.106, 10.676, 7.493], [8.158, 4.47, 4.774], [9.315, 5.35, 1.749], [5.822, 8.754, 9.218], [1.821, 9.651, 3.794], [1.369, 9.752, 8.452], [9.325, 2.749, 3.118], [3.854, 9.227, 6.556], [5.627, 9.604, 1.41], [2.215, 3.852, 2.897], [8.832, 2.156, 10.6], [7.044, 10.028, 4.333], [7.978, 10.315, 10.536], [6.352, 7.848, 5.689]], "Zn": [[8.746, 3.964, 8.211], [9.326, 9.487, 0.89], [2.276, 5.778, 2.184], [3.581, 1.756, 5.22], [5.269, 4.579, 0.901], [7.584, 6.194, 1.347]]}}, "run_times": ["r²SCAN response to a field in our DFT code, 4 runs (97 to 99 atoms): 26 to 32 s each on one H100."]}